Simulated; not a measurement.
{"formula": "Ba6Pd2S", "space_group": "P2_1/c", "property": "Bader charges", "method": {"name": "r²SCAN, with Bader's analysis of the density", "program": "our DFT code", "known_error": "In our tests on over 100 crystals, our DFT code's and VASP's mean charges of an element differed by 0.01 e in the median, and by about 0.3 e at most, in perchlorates, where our DFT code's match a calculation with all the electrons."}, "notes": ["Sites are numbered by element in the order of the structure's list, and are given only where an element's atoms differ by 0.05 e or more.", "A Bader charge is not an oxidation state: in a salt it's usually smaller, and in an alloy it also counts how the atoms share the space.", "Our own script averages the atoms' charges, and gives any maximum of the density on a bond between two like atoms of a non-metal or metalloid to those atoms.", "Electrons between the atoms, as in an electride, count as an atom's unless the density has a maximum there."], "structure": {"cell": {"a": 7.894, "b": 8.243, "c": 13.93, "beta": 120.03}, "sites": [["Ba", "4e", 0.0662, 0.083, 0.2328], ["Ba", "4e", 0.2811, 0.6872, 0.1021], ["Ba", "4e", 0.3861, 0.1819, 0.0589], ["Pd", "4e", 0.3286, 0.0966, 0.7961], ["S", "2a", 0, 0, 0]], "relaxed_in": "r²SCAN", "starting_structure": "a calculated one from the Alexandria database"}, "values": {"mean_charges_e": {"Ba": 0.88, "Pd": -1.88, "S": -1.52}, "charges_of_unlike_sites_e": {"Ba1": 0.78, "Ba2": 0.83, "Ba3": 1.03}, "mean_basin_volumes_Å3": {"Ba": 42.6, "Pd": 50.3, "S": 36.0}}, "ground_state": {"method": "r²SCAN", "program": "our DFT code", "energy_above_hull_meV_per_atom": 98, "magnetic_order": "none"}, "run_times": {"this_property": ["Our DFT code, r²SCAN single point with Bader charges (18 atoms, 120 k-points): 40 s on 16 vCPUs (Intel Xeon)."]}}